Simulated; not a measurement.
{"formula": "Cs2CoSiO4", "space_group": "Cmc2_1", "property": "altermagnetism and spin splitting", "method": {"name": "r²SCAN+U (U = 2.3 eV on Co)", "program": "dft", "known_error": "Its classing of a given order agreed with a second analysis for all 137 antiferromagnets in our tests, so it is as sure as the calculated order and structure."}, "notes": ["These values belong to the calculated collinear order, which may well not be the real one, and another order would have others.", "In the calculated order, spins are opposed in half of the Co–Co pairs at 5.13 Å and in all at 5.84 Å. The real crystal's pattern can be another.", "The remaining notes are on the crystal's structure and ground state.", "In our tests on oxides, the gap in r²SCAN with a U missed measured ones by 0.5 eV on average, and was about as often too wide as too narrow.", "r²SCAN+U can choose the wrong magnetic order, or give one to a crystal that really has none."], "structure": {"cell": {"a": 5.84, "b": 12.488, "c": 8.148}, "sites": [["Cs", "4a", 0, 0.0742, 0], ["Cs", "4a", 0, 0.4068, 0.8536], ["Co", "4a", 0, 0.2069, 0.5788], ["Si", "4a", 0, 0.3025, 0.2929], ["O", "4a", 0, 0.1731, 0.3347], ["O", "4a", 0, 0.3554, 0.479], ["O", "8b", 0.2277, 0.3408, 0.1925]], "relaxed_in": "r²SCAN+U (U = 2.3 eV on Co)", "starting_structure": "a measured one from the Crystallography Open Database"}, "values": {"is_altermagnet": false, "largest_spin_moment_within_a_sphere_μB": 2.47, "best_other_order_less_best_altermagnet_meV_per_magnetic_atom": -0.8}, "ground_state": {"method": "r²SCAN+U", "program": "dft", "energy_above_hull_meV_per_atom": 0, "magnetic_order": "antiferromagnetic"}, "notes_on_the_results": {"notes": ["It isn't an altermagnet, since a translation takes one spin's atoms to the other's, which makes the two spins' bands the same at every k-point. Of the orders that were searched, the best altermagnet lies 0.8 meV per Co higher. That compares the best order of each sort on the structure and k-points of the search's rougher runs, and so leaves out what each gains by relaxing."]}}